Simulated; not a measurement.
{"material": "Mo(110) on CdF₂(111) (fluorite structure)", "family": "metal films on oxides and halides", "design": {"metal": "Mo(110)", "substrate": "CdF2(111)"}, "interface": "Mo(110) on CdF₂(111) (fluorite structure)", "metal_structure": "bcc", "model": "A clean film on a clean face, at 0 K. It is strained to a common cell with at least six of its atoms to a layer, and never to a smaller one or a multiple of that, even where the two lattices match, so it usually meets the face at many different sites. The work of adhesion is the work to part them, or twice the metal's surface energy if that is less. The contact angle follows from it by the Young–Dupré equation.", "method": "r²SCAN+rVV10 with PAW at 450 eV, in the DFT code. The learned potential PET-MAD searched for the face's reconstruction and the film's placing, and DFT relaxed the lowest that it found, with the ceramic's lower half held and the film's outer layers rigid. There is no dipole correction. Each material's crystal and surface energy, and an insulator's band edges, were calculated once beforehand, and aren't among this design's timed runs.", "check_against_measurements": {"summary": "The work of adhesion was compared with published wetting, mostly read at second hand (Harding 1970, Ogino 1973, Li 1992, Gladkikh 2015, and others). Nearly all is of liquid drops, whose works were divided by 0.78, the median ratio of the liquids' measured tensions to the calculated surface energies. On 46 pairs, changes were 0.73 J/m² off, against 0.84 for predicting none, but changes of substrate alone were no better than predicting none, and Fe, Co and Ni on silica came out about 1 J/m² too low. So the least change is supported only for a change of metal. A single contact angle, fitted to all pairs, does better, at 0.60. Pairs that reacted in the laboratory were left out, though some are allowed here, such as Ti on MgO. The angle was not scored, and the height and the barrier are unchecked. Three pairs that were found later, on Y₂O₃ and BaTiO₃, were missed by 0.4 to 0.6 J/m², and leave those figures nearly as they are. Only 16 of the listed crystals were compared, so the rest are unchecked, as are films of Sb, Bi and compounds.", "properties": {"work of adhesion": {"bar": "missed, with an error in a change of 0.73 J/m² where at most 0.45 was allowed, and 73% of signs right where 80% were needed", "least_change_taken_as_resolved": "0.8 J/m²"}}, "failed": {"a work of adhesion's change between two substrates": "an error in a change of 0.68 J/m², against a bar of 0.45 and 0.60 for predicting no change"}}, "warnings": ["A barrier below about 1 eV may be no barrier at all, since r²SCAN's Fermi level stops near its own conduction edge, which lies up to 0.8 eV below HSE06's."], "work_of_adhesion_J_per_m2": 1.38, "work_to_part_J_per_m2": 1.38, "work_to_part_before_sides_relax_J_per_m2": 2.69, "work_to_part_by_PET_MAD_J_per_m2": 1.0, "given_back_as_sides_relax_J_per_m2": {"film": 0.09, "ceramic": 1.21}, "contact_angle_degrees": 126, "metal_surface_energy_J_per_m2": 3.37, "ceramic_surface_energy_mean_of_both_faces_J_per_m2": 0.61, "first_layer_above_highest_ceramic_atom_angstrom": 1.63, "first_layer_to_nearest_ceramic_atom": {"Mo–F": {"least_angstrom": 2.14, "mean_angstrom": 2.35, "film_atoms": 11, "film_atoms_near_the_least": 8, "near_means_within_angstrom": 0.35}, "Mo–Cd": {"least_angstrom": 2.92, "mean_angstrom": 3.26, "film_atoms": 11, "film_atoms_near_the_least": 6, "near_means_within_angstrom": 0.35}}, "in_the_top_angstrom_of_a_cell_of_the_bare_face": "1 F and 1 Cd", "area_angstrom2": 74.8, "film_principal_strains": [0.0185, -0.0449], "angle_as_laid_between_film_shortest_in_plane_bond_and_face_shortest_repeat_degrees": 6.6, "k_mesh": [4, 2, 1], "electron_barrier_with_HSE06_edges_eV": 0.17, "ceramic_HSE06_gap_on_its_mesh_eV": 5.28, "barrier_range_over_the_middle_atoms_eV": 1.36, "barrier_definition": "The bulk's HSE06 conduction edge, lined up on the electrostatic potential at the slab's middle atoms, less the slab's r²SCAN+rVV10 Fermi level. The range is the span of those atoms' line-ups. That span is between single sites of a thin, relaxed slab, and isn't the mean's error. In 173 test designs the innermost atoms alone moved the mean by at most about 0.25 eV.", "bulk_HSE06_and_r2SCAN_edges_seconds_on_16_CPUs": 9, "crystals": ["CdF₂ is indexed in Fm-3m, with a = 5.364 Å, as DFT relaxed it. It started from the Crystallography Open Database's entry 9009006, which PET-MAD relaxed first."], "structure_relaxed_by_PET_MAD": {"cell_angstrom": [[5.69, 3.285, 0.0], [-5.69, 9.855, 0.0], [0.0, 0.0, 27.863]], "elements": ["F", "F", "F", "F", "F", "F", "Cd", "Cd", "Cd", "Cd", "Cd", "Cd", "F", "F", "F", "F", "F", "F", "F", "F", "F", "F", "F", "F", "Cd", "Cd", "Cd", "Cd", "Cd", "Cd", "F", "F", "F", "F", "F", "F", "F", "F", "F", "F", "F", "F", "Cd", "Cd", "Cd", "Cd", "Cd", "Cd", "F", "F", "F", "F", "F", "F", "Mo", "Mo", "Mo", "Mo", "Mo", "Mo", "Mo", "Mo", "Mo", "Mo", "Mo", "Mo", "Mo", "Mo", "Mo", "Mo", "Mo", "Mo", "Mo", "Mo", "Mo", "Mo", "Mo", "Mo", "Mo", "Mo", "Mo", "Mo", "Mo", "Mo", "Mo", "Mo", "Mo", "Mo", "Mo", "Mo", "Mo", "Mo", "Mo", "Mo", "Mo", "Mo", "Mo", "Mo"], "positions_angstrom": [[-0.002, 8.758, 5.5], [-3.796, 8.758, 5.5], [1.894, 5.473, 5.5], [-1.899, 5.473, 5.5], [-1.899, 12.043, 5.5], [-0.002, 2.188, 5.5], [-1.899, 7.662, 6.283], [-0.002, 10.948, 6.283], [-0.002, 4.377, 6.283], [1.894, 7.662, 6.283], [-3.796, 10.948, 6.283], [3.791, 4.377, 6.283], [1.894, 9.853, 7.06], [-1.899, 9.853, 7.06], [3.791, 6.568, 7.06], [-0.002, 6.568, 7.06], [-0.002, 13.138, 7.06], [1.894, 3.282, 7.06], [-1.897, 7.664, 8.609], [-0.001, 10.949, 8.609], [-0.001, 4.379, 8.609], [1.896, 7.664, 8.609], [-3.794, 10.949, 8.609], [3.792, 4.379, 8.609], [-3.793, 6.57, 9.387], [-1.897, 9.855, 9.387], [-1.897, 3.285, 9.387], [-0.0, 6.57, 9.387], [0.0, 0.0, 9.387], [1.897, 3.285, 9.387], [-0.069, 8.784, 10.306], [-3.784, 8.755, 10.143], [1.894, 5.479, 10.136], [-1.88, 5.447, 10.242], [-1.884, 12.058, 10.238], [0.023, 2.184, 10.396], [1.85, 9.731, 11.76], [-1.925, 9.936, 11.94], [3.788, 6.554, 11.868], [-0.032, 6.657, 11.767], [0.027, 13.062, 11.97], [1.991, 3.305, 11.934], [-0.082, 8.76, 12.698], [-3.734, 8.677, 12.299], [1.822, 5.563, 12.301], [-1.917, 5.444, 12.496], [-1.872, 12.096, 13.013], [0.048, 2.21, 12.758], [-2.069, 7.504, 13.45], [0.965, 10.797, 13.978], [0.067, 4.686, 13.438], [2.013, 7.555, 13.764], [-3.788, 10.111, 14.105], [2.944, 4.826, 14.024], [-0.853, 12.575, 15.801], [0.702, 14.7, 15.572], [-1.662, 15.527, 15.652], [2.208, 16.708, 15.659], [-0.329, 17.626, 15.525], [-2.765, 18.418, 15.743], [1.097, 19.921, 15.705], [-1.322, 20.738, 15.527], [-3.913, 21.539, 15.797], [0.077, 22.806, 15.659], [3.378, 13.811, 15.67], [-0.293, 11.081, 17.919], [1.285, 13.16, 17.903], [-1.32, 14.088, 17.854], [2.797, 15.251, 17.865], [0.229, 16.176, 17.885], [-2.348, 17.049, 17.831], [1.76, 18.255, 17.791], [-0.807, 19.146, 17.86], [-3.383, 20.033, 17.836], [0.725, 21.241, 17.84], [-1.823, 22.12, 17.882], [-0.808, 12.574, 20.14], [0.744, 14.664, 20.14], [-1.842, 15.56, 20.14], [2.296, 16.755, 20.14], [-0.29, 17.65, 20.14], [-2.877, 18.546, 20.14], [1.261, 19.741, 20.14], [-1.325, 20.637, 20.14], [-3.911, 21.533, 20.14], [0.227, 22.727, 20.14], [3.33, 13.768, 20.14], [-0.29, 11.08, 22.363], [1.261, 13.171, 22.363], [-1.325, 14.067, 22.363], [2.813, 15.261, 22.363], [0.227, 16.157, 22.363], [-2.359, 17.053, 22.363], [1.779, 18.248, 22.363], [-0.808, 19.144, 22.363], [-3.394, 20.04, 22.363], [0.744, 21.234, 22.363], [-1.842, 22.13, 22.363]]}, "structure_relaxed_by_DFT": {"cell_angstrom": [[5.69, 3.285, 0.0], [-5.69, 9.855, 0.0], [0.0, 0.0, 27.863]], "elements": ["F", "F", "F", "F", "F", "F", "Cd", "Cd", "Cd", "Cd", "Cd", "Cd", "F", "F", "F", "F", "F", "F", "F", "F", "F", "F", "F", "F", "Cd", "Cd", "Cd", "Cd", "Cd", "Cd", "F", "F", "F", "F", "F", "F", "F", "F", "F", "F", "F", "F", "Cd", "Cd", "Cd", "Cd", "Cd", "Cd", "F", "F", "F", "F", "F", "F", "Mo", "Mo", "Mo", "Mo", "Mo", "Mo", "Mo", "Mo", "Mo", "Mo", "Mo", "Mo", "Mo", "Mo", "Mo", "Mo", "Mo", "Mo", "Mo", "Mo", "Mo", "Mo", "Mo", "Mo", "Mo", "Mo", "Mo", "Mo", "Mo", "Mo", "Mo", "Mo", "Mo", "Mo", "Mo", "Mo", "Mo", "Mo", "Mo", "Mo", "Mo", "Mo", "Mo", "Mo"], "positions_angstrom": [[-0.002, 8.758, 5.5], [-3.796, 8.758, 5.5], [1.894, 5.473, 5.5], [-1.899, 5.473, 5.5], [-1.899, 12.043, 5.5], [-0.002, 2.188, 5.5], [-1.899, 7.662, 6.283], [-0.002, 10.948, 6.283], [-0.002, 4.377, 6.283], [1.894, 7.662, 6.283], [-3.796, 10.948, 6.283], [3.791, 4.377, 6.283], [1.894, 9.853, 7.06], [-1.899, 9.853, 7.06], [3.791, 6.568, 7.06], [-0.002, 6.568, 7.06], [-0.002, 13.138, 7.06], [1.894, 3.282, 7.06], [-1.897, 7.664, 8.609], [-0.001, 10.949, 8.609], [-0.001, 4.379, 8.609], [1.896, 7.664, 8.609], [-3.794, 10.949, 8.609], [3.792, 4.379, 8.609], [-3.793, 6.57, 9.387], [-1.897, 9.855, 9.387], [-1.897, 3.285, 9.387], [0.0, 6.57, 9.387], [0.0, 0.0, 9.387], [1.897, 3.285, 9.387], [-0.034, 8.768, 10.19], [-3.776, 8.743, 10.042], [1.889, 5.475, 10.047], [-1.882, 5.44, 10.238], [-1.88, 12.06, 10.162], [0.011, 2.184, 10.278], [1.86, 9.709, 11.708], [-1.889, 9.932, 11.774], [3.788, 6.517, 11.78], [-0.057, 6.651, 11.713], [0.071, 13.025, 11.801], [2.002, 3.253, 11.808], [-0.063, 8.757, 12.693], [-3.696, 8.668, 12.206], [1.807, 5.525, 12.216], [-1.923, 5.397, 12.594], [-1.819, 12.082, 12.872], [0.02, 2.149, 12.747], [-2.055, 7.602, 13.359], [0.974, 10.842, 13.86], [0.139, 4.59, 13.337], [1.87, 7.38, 13.616], [-3.652, 10.097, 13.949], [2.996, 4.756, 13.866], [-0.859, 12.64, 15.68], [0.68, 14.783, 15.55], [-1.749, 15.594, 15.556], [2.198, 16.833, 15.622], [-0.373, 17.718, 15.442], [-2.829, 18.565, 15.635], [1.121, 19.892, 15.631], [-1.337, 20.753, 15.466], [-3.983, 21.654, 15.67], [0.112, 22.853, 15.58], [3.365, 13.886, 15.545], [-0.315, 11.168, 17.823], [1.251, 13.258, 17.822], [-1.348, 14.166, 17.789], [2.782, 15.335, 17.782], [0.194, 16.257, 17.789], [-2.381, 17.139, 17.759], [1.737, 18.335, 17.756], [-0.848, 19.226, 17.79], [-3.419, 20.122, 17.765], [0.693, 21.314, 17.769], [-1.867, 22.206, 17.772], [-0.834, 12.655, 20.034], [0.718, 14.746, 20.034], [-1.869, 15.642, 20.034], [2.269, 16.836, 20.034], [-0.317, 17.732, 20.034], [-2.903, 18.628, 20.034], [1.235, 19.822, 20.034], [-1.352, 20.718, 20.034], [-3.938, 21.614, 20.034], [0.2, 22.809, 20.034], [3.304, 13.85, 20.034], [-0.317, 11.162, 22.257], [1.235, 13.252, 22.257], [-1.352, 14.148, 22.257], [2.786, 15.343, 22.257], [0.2, 16.239, 22.257], [-2.386, 17.135, 22.257], [1.752, 18.329, 22.257], [-0.834, 19.225, 22.257], [-3.421, 20.121, 22.257], [0.717, 21.316, 22.257], [-1.869, 22.212, 22.257]]}, "notes_on_the_results": {"warnings": ["The ceramic's top, from which the height is taken, is at its highest F, and 0.68 Å above the bare face's. Of the atoms in its outer 1 Å, 4 of 6 F have risen by 0.34 to 0.68 Å, 4 of 6 Cd have risen by 0.10 to 0.38 Å and 2 of 6 Cd have sunk by 0.27 to 0.28 Å. The rest have kept their heights within 0.1 Å.", "The ceramic itself would cleave for less than the work of adhesion, at 1.21 J/m²."]}, "run_times": ["search of a film's placings with PET-MAD (98 atoms): 156 s on 16 vCPUs (AMD EPYC).", "r²SCAN+rVV10 relaxation of a slab, 5 runs (44 to 98 atoms): 26 to 426 s each on 16 vCPUs (AMD EPYC, Intel Xeon).", "r²SCAN+rVV10 levels of a slab (98 atoms): 50 s on 16 vCPUs (AMD EPYC)."]}